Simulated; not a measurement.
{"formula": "BaLa3Mg4", "space_group": "Pmmm", "property": "optical response and colour of a metal", "method": {"name": "r²SCAN", "program": "dft", "known_error": "In our tests on 21 metals, its reflectance near 633 nm missed the measured one by 4 percentage points in the median, but by 19 to 28 in copper, TiN and AuAl₂, and in an earlier test by 38 in VN."}, "notes": ["The spectrum is that of independent particles, without local fields or spin–orbit coupling. The free electrons' damping isn't calculated, but taken as 0.1 eV. The transitions between bands are smeared by 0.1 eV, and their lifetimes, which would smooth peaks and dips, are left out.", "A reflectance is a flat surface's at normal incidence, and the colour is that of its mirror reflection in daylight. They and ε are means over polarisations. The film is free-standing and has that mean ε, and the sunlight is AM1.5G. The sphere is far smaller than the wavelength, and a value for a range is a mean over photon energy. The dip is the lowest clear local minimum from 390 to 750 nm, and its place is only rough.", "r²SCAN misplaces the f levels of La, so the transitions from or to them are unreliable.", "The lowest plasmon is taken as the first energy at which ε₁ rises through zero with an ε₂ under 2, or under 5 if that zero is sharp. The strongest peak of energy loss can lie far higher. Over 8 eV ε₁ often grazes zero, so the plasmon can be many eV wide, and another zero could have counted. Its energy hasn't been tested against measurement."], "structure": {"cell": {"a": 4.049, "b": 5.759, "c": 11.547}, "sites": [["Ba", "1a", 0, 0, 0], ["La", "1c", 0, 0, 0.5], ["La", "2r", 0, 0.5, 0.2557], ["Mg", "1f", 0.5, 0.5, 0], ["Mg", "1h", 0.5, 0.5, 0.5], ["Mg", "2s", 0.5, 0, 0.2641]], "relaxed_in": "r²SCAN", "starting_structure": "a calculated one from the Alexandria database"}, "values": {"unscreened_plasma_energy_of_free_electrons_eV": 2.74, "least_unscreened_plasma_energy_over_polarisations_eV": 2.57, "polarisation_of_plasmon_and_onset": "along b", "lowest_plasmon_eV": 9.91, "interband_onset_eV": null, "reflectance_percent": {"450 nm": 51, "550 nm": 56, "633 nm": 58, "650 nm": 58}, "permittivity_at_633_nm": {"ε1": -5.6, "ε2": 15}, "dip_in_reflectance": {"wavelength_nm": 570, "reflectance_percent": 54}, "interband_ε2": {"0.5 eV": 46, "0.75 eV": 31, "1 eV": 30, "1.25 eV": 29, "1.5 eV": 23, "2 eV": 15, "3 eV": 9.1, "5 eV": 5.1}, "plasmonic_quality_−ε1/ε2_at_633_nm": 0.37, "colour_CIELAB": {"L*": 80, "a*": -2, "b*": 4, "C*": 5}, "sunlight_absorbed_by_an_opaque_piece_percent": 41, "daylight_through_a_10_nm_film_percent": 30, "width_of_hyperbolic_range_eV": 0.0, "absorption_of_a_small_sphere_in_water_um2_per_um3": {"400 to 700 nm": 23, "700 to 1350 nm": 5.9}, "mean_interband_ε2_from_800_to_2500_nm": 30}, "ground_state": {"method": "r²SCAN", "program": "dft", "energy_above_hull_meV_per_atom": 45, "magnetic_order": "none"}, "notes_on_the_results": {"notes": ["The free electrons' plasma energy is 2.74 eV (2.6 along a, 3.0 along b and 2.6 along c). The plasmon is given for light polarised along b, where the crystal conducts best. That polarisation's ε₁ first rises through zero at 0.87 eV, but with an ε₂ of 31 that is too damped to count as a plasmon. The lowest zero that is sharp, or has little loss, is the plasmon at 9.91 eV.", "Up to 8 eV, the mean ε₂ of the transitions between bands has a local peak of 5.1 at 5.0 eV. For light polarised along b, the ε₂ of the transitions between bands is already over 1 at 0.3 eV, the lowest energy that is looked at, so no onset is given. A clear window, in which it stays under 1 just above the plasmon, is looked for only where the plasmon lies under 5 eV.", "Between 0.5 and 5 eV, a small sphere of it in water absorbs with its most prominent peak at 4.48 eV, where its cross-section for each volume is 121 μm² per μm³ and ε is −2.7 + 3.4i for the polarisation that absorbs most. The sphere's plasmon needs ε₁ near −3.5 and a small ε₂.", "From 0.88 eV to 1.16 eV, ε₁ is negative for one polarisation and positive for another. But to count as hyperbolic it has to be larger in size than ε₂ in both, and no such range is 0.05 eV wide. Within that stretch it comes nearest at 1.08 eV, where ε is 0.97 + 30i along a, 0.44 + 30i along b and −1.1 + 30i along c."]}, "run_times": {"this_property": ["r²SCAN single point with independent-particle optics (8 atoms, 216 k-points, 156 bands, k·p interpolation between the k-points): 2.0 min on 4 vCPUs (AMD EPYC)."]}}